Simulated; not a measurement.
{"material": "amorphous SiO₂/largely crystalline HfO₂ with an oxide layer of La, at 3.6×10¹⁴ cations/cm²", "family": "thinner and thicker dipole layers between amorphous silica and largely crystalline hafnia", "design": {"dopant": "La", "codopant": null, "share": 50, "cations": 4}, "added_cations_1e14_per_cm2": {"La": 3.63}, "method": "Learned potentials made this structure. NEP89 quenched the two films, and PET-MAD relaxed them, and then, with every mass set to 25 u, melted the middle of the stack at 5000 K, held it at 3200 K for 4.5 ps, cooled it to 1400 K in 9 ps and then to 100 K, and relaxed it. r²SCAN at 500 eV (PAW, Γ point, dipole correction) then relaxed it for up to 12 steps, towards 0.12 eV/Å. Atoms tagged 0 stayed where the potentials put them, and those tagged 2 moved as one body. The undoped stacks' and crystalline oxides' values were calculated beforehand in the DFT code, with the same PAW files. A threshold shift is the vacuum step of a blank, which is the same stack with a layer of HfO₂, less this stack's. The blank's layer has as many cations as this one. What HSE06 adds to the blank is taken from a blank with eight. No cell was tested for whether bonds still join the silica to the hafnia.", "check_against_measurements": "At this dose the method failed its check. With La, Al and Y, mean shifts from the blank were 0.165 V off, where predicting no shift gives 0.166, though the three came out in the measured order. From the stack with no layer, which wasn't the check's zero, they were 0.05 V off. The measured values were interpolated or scaled from other doses, and the other elements and quantities are unchecked at this one. Measured with La alone, in other stacks: −55 mV for each 10¹⁴/cm² (Suarez-Segovia et al., IEEE Electron Device Letters), and −0.35 V from a cap of unknown dose (Sato et al., VLSI Symposium 2008).", "limits": "There is no silicon channel, gate metal or fixed charge, and the layer was put at the interface by hand. The potentials have no explicit long-range electrostatics. PET-MAD's energies favour large dipoles more than r²SCAN's do, so it probably exaggerates differences between layers. The slab's free faces can set its gap. The melt's height is fixed by an assumed volume for each oxide, which the added thickness mostly repeats.", "note": "This is one small glass. Its step scatters from glass to glass by 0.6 to 1.2 V, depending on the layer, so only the mean of many is a prediction. A state's shares are as the DFT code divides it among the atoms, and another division would give other shares.", "zero_of_the_shifts": "The blank only adds HfO₂ to HfO₂, which should shift nothing, yet its vacuum step lies 0.21 ± 0.05 V from that of the stack with no layer, for an unknown cause. So the zero of these shifts is unsure by about that much, and those from the blank were mostly more negative than the measured ones.", "threshold_shift_of_all_cells_V": {"mean": -0.358, "standard_error": 0.069, "cells": 128, "mean_from_the_stack_with_no_layer": -0.145}, "r2SCAN": {"vacuum_step_hafnia_less_silica_eV": -1.733, "slab_gap_eV": 3.994, "highest_filled_state_shares": {"O": 0.94, "Si": 0.03, "Hf": 0.01, "La": 0.02}, "lowest_empty_state_shares": {"O": 0.4, "Si": 0.0, "Hf": 0.6, "La": 0.01}, "threshold_shift_V": -0.153, "largest_force_left_eV_per_angstrom": 0.076, "dopants": {"La": {"effective_coordination_number": 5.32, "oxygen_bond_angstrom": 2.417, "share_of_its_oxygens_on_Si": 0.47, "share_of_its_oxygens_on_Hf": 0.58}}, "Si_O_Si_bridges": 43, "oxygens_on_one_Si": 10, "O_O_bonds": 0}, "structure_from_the_learned_potentials": {"cell_angstrom": [10.5, 10.5, 29.0], "elements": "O O Si O Si Si Si O O O O Si O O O O O O O Si O Si O Si O Si Si O O Si O Si O O O O O Si O O Si O Si Si O O Si O O O O Si Si O O O Si O Si O O O O O O O O Si O Si Si O Hf O O Hf O Hf O O Hf O Hf O O O O O Hf Hf O O Hf O O O O Hf O O Hf O O O O O O O Hf Hf O O O O Hf O Hf O Hf Hf O O Hf Hf Hf O O Hf O O Hf O Hf O O O O Hf O Hf O O O O O La O La La O O O La O", "tags": "0111000110110110100101010110110110111100010001011111101100011000100111012211111112222121122112112121121111221221212222211222112122222111221121211111111111", "positions_angstrom": [[1.367, 3.552, 9.36], [0.211, 4.841, 11.368], [7.028, 4.658, 9.808], [2.178, 3.134, 11.817], [2.68, 0.043, 7.565], [1.785, 3.06, 7.864], [7.221, 2.867, 6.249], [2.106, 0.749, 13.46], [8.825, 8.863, 11.17], [1.906, 1.447, 7.797], [4.285, 9.556, 13.389], [4.99, 8.545, 12.275], [5.672, 4.278, 8.952], [8.123, 0.973, 16.411], [5.318, 7.01, 12.783], [3.459, 10.0, 8.911], [4.434, 4.438, 12.188], [0.466, 3.497, 6.938], [2.461, 7.602, 8.89], [0.722, 0.046, 13.857], [6.526, 1.433, 5.847], [1.942, 6.002, 14.91], [8.234, 2.994, 7.601], [7.608, 9.866, 10.874], [9.153, 5.465, 6.871], [5.684, 5.416, 12.478], [8.614, 2.409, 11.272], [6.089, 9.77, 7.081], [8.009, 0.865, 11.374], [3.71, 0.606, 13.691], [8.081, 5.749, 9.189], [10.455, 8.866, 11.181], [10.205, 2.322, 10.943], [5.876, 3.805, 6.462], [6.711, 3.948, 17.904], [0.487, 7.386, 11.463], [6.553, 5.452, 11.132], [0.89, 3.462, 10.901], [10.291, 7.312, 8.184], [7.688, 7.738, 7.659], [4.943, 3.433, 7.772], [10.028, 1.013, 14.409], [8.811, 6.591, 7.992], [9.366, 3.856, 6.718], [3.839, 0.305, 6.417], [3.924, 8.434, 11.051], [5.399, 0.698, 6.814], [3.942, 0.93, 15.265], [9.335, 6.241, 13.251], [8.552, 3.619, 15.222], [3.39, 6.608, 15.165], [0.171, 6.089, 12.417], [7.504, 3.348, 13.986], [5.242, 8.067, 8.871], [6.608, 4.775, 13.7], [3.383, 4.026, 17.626], [3.756, 8.474, 9.443], [8.5, 3.417, 5.329], [6.584, 8.789, 8.249], [4.266, 1.694, 12.596], [3.22, 1.574, 17.984], [1.533, 9.385, 7.268], [3.312, 3.668, 7.562], [7.314, 9.8, 9.298], [1.162, 9.537, 15.088], [0.505, 9.265, 9.661], [5.182, 1.82, 8.004], [0.18, 8.518, 15.924], [7.76, 3.268, 10.207], [3.539, 3.178, 12.703], [1.046, 8.33, 8.447], [0.28, 9.826, 12.455], [8.421, 9.638, 22.137], [4.923, 0.574, 23.664], [5.91, 6.244, 16.392], [1.566, 0.351, 18.094], [8.434, 9.455, 19.938], [5.046, 5.302, 17.828], [8.72, 6.942, 19.547], [1.495, 5.941, 13.37], [10.086, 2.566, 19.566], [10.168, 5.506, 21.855], [1.416, 4.387, 22.141], [3.171, 0.25, 21.852], [3.169, 5.497, 21.846], [6.371, 6.209, 19.089], [10.171, 0.255, 21.844], [2.934, 9.36, 17.799], [9.671, 2.193, 16.182], [6.671, 6.973, 23.237], [1.419, 0.572, 23.665], [6.359, 9.349, 11.813], [2.968, 2.632, 16.062], [1.416, 3.014, 23.615], [0.143, 8.948, 17.534], [8.451, 3.145, 12.678], [4.916, 3.016, 23.619], [6.662, 2.809, 19.574], [3.168, 2.972, 21.659], [9.236, 8.666, 15.263], [7.861, 0.264, 18.28], [8.418, 5.826, 23.671], [8.334, 1.631, 19.833], [1.41, 4.135, 19.858], [3.326, 3.391, 14.274], [4.935, 8.965, 20.001], [10.169, 8.229, 21.658], [6.67, 8.227, 21.654], [8.175, 5.327, 18.403], [10.17, 6.976, 23.243], [4.92, 5.824, 23.66], [3.791, 6.792, 18.27], [10.171, 2.979, 21.657], [6.156, 1.187, 18.664], [3.171, 6.971, 23.234], [3.17, 8.223, 21.65], [10.171, 1.722, 23.239], [6.672, 0.254, 21.847], [6.671, 1.72, 23.242], [3.014, 2.946, 19.468], [6.873, 9.042, 17.836], [8.421, 0.572, 23.665], [1.42, 9.637, 22.136], [3.17, 1.72, 23.243], [10.233, 8.265, 19.499], [1.413, 1.621, 19.703], [8.419, 8.268, 23.61], [3.073, 8.241, 19.431], [4.919, 8.265, 23.608], [8.422, 3.014, 23.612], [4.919, 4.382, 22.14], [6.671, 5.502, 21.849], [8.42, 4.389, 22.142], [1.218, 1.776, 16.395], [10.003, 0.997, 18.103], [6.648, 2.032, 14.195], [1.422, 8.266, 23.609], [4.921, 9.636, 22.136], [1.292, 7.043, 19.42], [6.772, 8.098, 19.553], [1.422, 5.825, 23.666], [1.382, 9.556, 19.945], [6.665, 2.975, 21.661], [4.85, 3.862, 19.933], [8.461, 4.132, 20.034], [4.607, 8.315, 16.051], [9.808, 3.627, 17.836], [7.641, 10.445, 14.302], [7.944, 6.669, 15.03], [9.22, 6.142, 17.003], [1.631, 4.596, 15.714], [6.496, 8.624, 14.844], [1.028, 5.432, 17.757], [0.924, 7.057, 15.788]]}, "structure_after_r2SCAN": {"cell_angstrom": [10.5, 10.5, 29.0], "elements": "O O Si O Si Si Si O O O O Si O O O O O O O Si O Si O Si O Si Si O O Si O Si O O O O O Si O O Si O Si Si O O Si O O O O Si Si O O O Si O Si O O O O O O O O Si O Si Si O Hf O O Hf O Hf O O Hf O Hf O O O O O Hf Hf O O Hf O O O O Hf O O Hf O O O O O O O Hf Hf O O O O Hf O Hf O Hf Hf O O Hf Hf Hf O O Hf O O Hf O Hf O O O O Hf O Hf O O O O O La O La La O O O La O", "tags": "0111000110110110100101010110110110111100010001011111101100011000100111012211111112222121122112112121121111221221212222211222112122222111221121211111111111", "positions_angstrom": [[1.367, 3.552, 9.36], [0.123, 4.8, 11.309], [7.03, 4.655, 9.798], [2.123, 3.128, 11.817], [2.68, 0.043, 7.565], [1.785, 3.06, 7.864], [7.221, 2.867, 6.249], [2.066, 0.747, 13.418], [8.802, 8.864, 11.166], [1.906, 1.447, 7.797], [4.237, 9.547, 13.344], [4.973, 8.527, 12.263], [5.672, 4.278, 8.952], [8.07, 0.962, 16.312], [5.296, 6.988, 12.747], [3.459, 10.0, 8.911], [4.4, 4.42, 12.109], [0.466, 3.497, 6.938], [2.461, 7.602, 8.89], [0.686, 0.039, 13.812], [6.526, 1.433, 5.847], [1.889, 6.022, 14.805], [8.234, 2.994, 7.601], [7.587, 9.862, 10.867], [9.153, 5.465, 6.871], [5.643, 5.396, 12.429], [8.593, 2.398, 11.252], [6.089, 9.77, 7.081], [7.971, 0.86, 11.376], [3.67, 0.596, 13.629], [8.081, 5.749, 9.189], [10.431, 8.843, 11.153], [10.18, 2.282, 10.918], [5.876, 3.805, 6.462], [6.633, 3.95, 17.806], [0.428, 7.346, 11.38], [6.542, 5.45, 11.11], [0.849, 3.437, 10.88], [10.291, 7.312, 8.184], [7.688, 7.738, 7.659], [4.943, 3.433, 7.772], [9.989, 1.021, 14.328], [8.811, 6.591, 7.992], [9.366, 3.856, 6.718], [3.839, 0.305, 6.417], [3.904, 8.421, 11.044], [5.399, 0.698, 6.814], [3.905, 0.896, 15.206], [9.259, 6.229, 13.159], [8.487, 3.617, 15.172], [3.319, 6.674, 15.009], [0.096, 6.06, 12.335], [7.452, 3.337, 13.933], [5.242, 8.067, 8.871], [6.549, 4.747, 13.654], [3.317, 3.999, 17.558], [3.756, 8.474, 9.443], [8.5, 3.417, 5.329], [6.584, 8.789, 8.249], [4.218, 1.67, 12.518], [3.161, 1.534, 17.906], [1.533, 9.385, 7.268], [3.312, 3.668, 7.562], [7.314, 9.8, 9.298], [1.108, 9.553, 15.067], [0.505, 9.265, 9.661], [5.182, 1.82, 8.004], [0.111, 8.501, 15.84], [7.746, 3.255, 10.185], [3.513, 3.165, 12.648], [1.046, 8.33, 8.447], [0.269, 9.776, 12.437], [8.336, 9.597, 22.032], [4.838, 0.532, 23.56], [5.813, 6.24, 16.282], [1.489, 0.335, 17.997], [8.352, 9.444, 19.838], [4.972, 5.302, 17.716], [8.624, 6.927, 19.468], [1.419, 5.913, 13.28], [10.019, 2.544, 19.464], [10.083, 5.465, 21.751], [1.331, 4.346, 22.036], [3.086, 0.209, 21.748], [3.084, 5.456, 21.742], [6.28, 6.216, 18.971], [10.086, 0.214, 21.74], [2.836, 9.326, 17.705], [9.615, 2.188, 16.096], [6.586, 6.932, 23.133], [1.334, 0.531, 23.561], [6.336, 9.337, 11.794], [2.937, 2.607, 15.993], [1.331, 2.973, 23.51], [0.037, 8.91, 17.444], [8.433, 3.139, 12.652], [4.831, 2.974, 23.514], [6.585, 2.797, 19.465], [3.083, 2.93, 21.554], [9.189, 8.651, 15.134], [7.786, 0.255, 18.173], [8.333, 5.784, 23.567], [8.257, 1.616, 19.718], [1.328, 4.102, 19.763], [3.348, 3.376, 14.225], [4.85, 8.94, 19.9], [10.084, 8.187, 21.554], [6.585, 8.186, 21.55], [8.097, 5.322, 18.312], [10.085, 6.935, 23.139], [4.835, 5.783, 23.556], [3.678, 6.759, 18.166], [10.086, 2.938, 21.553], [6.082, 1.188, 18.535], [3.086, 6.929, 23.129], [3.085, 8.182, 21.545], [10.086, 1.681, 23.134], [6.587, 0.213, 21.743], [6.586, 1.679, 23.138], [2.94, 2.923, 19.373], [6.797, 9.032, 17.739], [8.336, 0.531, 23.56], [1.335, 9.596, 22.032], [3.085, 1.679, 23.138], [10.143, 8.238, 19.4], [1.342, 1.598, 19.607], [8.334, 8.226, 23.506], [2.982, 8.209, 19.324], [4.834, 8.224, 23.504], [8.337, 2.973, 23.508], [4.834, 4.341, 22.035], [6.586, 5.46, 21.744], [8.335, 4.348, 22.038], [1.17, 1.799, 16.314], [9.94, 0.976, 18.003], [6.595, 2.02, 14.115], [1.337, 8.225, 23.505], [4.836, 9.595, 22.032], [1.197, 7.021, 19.334], [6.691, 8.089, 19.454], [1.337, 5.784, 23.562], [1.291, 9.532, 19.845], [6.58, 2.934, 21.557], [4.775, 3.838, 19.851], [8.383, 4.111, 19.931], [4.534, 8.348, 15.956], [9.756, 3.619, 17.743], [7.604, 10.443, 14.196], [7.868, 6.668, 14.928], [9.138, 6.142, 16.918], [1.623, 4.614, 15.617], [6.431, 8.637, 14.739], [0.978, 5.408, 17.659], [0.851, 7.044, 15.69]]}, "run_times": ["melt and quench of 2 cells with the learned potential PET-MAD, 64 runs (154 atoms): 1,943 to 4,357 s each on 4 vCPUs (AMD EPYC, Intel Xeon).", "r²SCAN relaxation, 128 runs (154 atoms): 103 to 865 s each on 16 vCPUs (AMD EPYC, Intel Xeon).", "HSE06 single point, 4 runs (154 atoms): 361 to 417 s each on 16 vCPUs (AMD EPYC)."]}